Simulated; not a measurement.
{"formula": "CrFeIr6", "space_group": "P4/mmm", "property": "orbital make-up of the electronic states", "method": {"name": "r²SCAN, with Löwdin's projections of the states", "program": "our DFT code", "known_error": "In our tests on 61 crystals, our DFT code and VASP agreed within 0.05 eV on a centre and 1 point on a share nine times in ten, but another choice of orbitals often changes a share by 10 to 60% of itself, and typically moves a centre by 0.1 eV, or by 0.3 for an early metal's d and 0.7 for a metal's p."}, "notes": ["Our DFT code projects the states on free atoms' orbitals, made orthogonal by Löwdin's method, and our own script averages over energy, so counts and shares are approximate.", "A shell's centre is the mean energy of the middle 80% of its filled states, over all its element's atoms, and its marks are the means around their 10% and 90% points. Its count includes its share of the bonds, so a formally empty shell has one too.", "Energies are from the Fermi level, and states are counted down to −12 eV, or −17 for Cr 3d. A shell may have gaps between its marks, so its centre is a mean and needn't be a level. Weight in a distant band can pull a mark far out, and the centre too.", "Densities of states are of both spins, and are converged to about 5%, except beside narrow peaks and in dips. Those at the Fermi level are averaged over about 0.1 eV, so beside a steep edge they take in its tail.", "The rest of the states lies in shells that aren't named, such as most elements' outer s, or in no orbital, as between the atoms. Most metals' empty p shells aren't projected on, so their neighbours' counts and shares take in part of that weight.", "These states are calculated without spin–orbit coupling, which would split Ir 5d.", "The remaining notes are on the crystal's structure and ground state.", "r²SCAN puts the magnetic metals Cr, Fe and Co too low in energy beside many of their compounds, so one that has been made can seem unstable, most of all where that element is among its competing phases.", "r²SCAN can give a metal moments that are too large, or that the real one lacks, and can choose the wrong order."], "caution": "The crystal's structure or ground state is in some doubt; see the notes after the results.", "structure": {"cell": {"a": 3.807, "c": 7.617}, "sites": [["Cr", "1a", 0, 0, 0], ["Fe", "1b", 0, 0, 0.5], ["Ir", "1c", 0.5, 0.5, 0], ["Ir", "1d", 0.5, 0.5, 0.5], ["Ir", "4i", 0, 0.5, 0.2479]], "relaxed_in": "r²SCAN", "starting_structure": "a calculated one from the Alexandria database"}, "values": {"filled_shells": {"Cr 3d": {"electrons_per_atom": 5.0, "centre_eV": -2.54, "lower_mark_eV": -5.8, "upper_mark_eV": -0.6}, "Fe 3d": {"electrons_per_atom": 6.5, "centre_eV": -3.56, "lower_mark_eV": -5.9, "upper_mark_eV": -1.0}, "Ir 5d": {"electrons_per_atom": 7.9, "centre_eV": -3.63, "lower_mark_eV": -6.4, "upper_mark_eV": -0.9}}, "states_at_the_fermi_level_per_eV_per_atom": 0.79, "mean_states_per_eV_per_atom_in_ranges_from_the_fermi_level": {"−1.5 to 0 eV": 1.05, "−0.3 to 0 eV": 0.79, "0 to 0.3 eV": 0.84, "0 to 1.5 eV": 0.86}, "shares_at_the_fermi_level_percent": {"Ir 5d": 67, "Cr 3d": 14, "Fe 3d": 10, "the rest": 9}, "states_at_the_fermi_level_per_eV_per_atom_of_its_element": {"Cr 3d": 0.89, "Fe 3d": 0.6, "Ir 5d": 0.71}}, "ground_state": {"method": "r²SCAN", "program": "our DFT code", "energy_above_hull_meV_per_atom": 23, "magnetic_order": "ferrimagnetic", "kind_of_order_is_decided_in_this_method": false}, "notes_on_the_results": {"notes": ["Within 1.5 eV of the Fermi level the density of states, per eV and atom and averaged over about 0.1 eV, is highest (1.35) at −1.10 eV. Within 1.5 eV of the Fermi level it is lowest (0.77) at +0.70 eV.", "The remaining notes are on the crystal's structure and ground state.", "The magnetic order is undecided, since the lowest states are too close to rank with confidence."]}, "run_times": {"this_property": ["Our DFT code, r²SCAN single point with density of states (8 atoms, 405 k-points, 2,601-point k-mesh for the density of states, spin-polarised): 34 s on 16 vCPUs (AMD EPYC)."]}}